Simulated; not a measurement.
{"conductor": "Au (fcc)", "space_group": "Fm-3m (225)", "shape": "a free-standing wire along [111]", "atoms_in_the_bare_cut's_repeat": "Au31", "nominal_diameter_nm_at_r²SCAN's_lattice": 0.99, "series": ["The wires of Au (fcc) along [111]"], "about": "The ballistic conductance counts the channels that are open along the current, with the atoms at rest. It's the most that this perfect periodic structure could pass, with ideal contacts, and isn't a resistivity: a real line conducts far less once it's longer than a mean free path, and roughness can scatter its surface's states most.", "method": "Plane-wave PAW DFT in VASP, in r²SCAN, PBEsol, RPBE and PBEsol+SOC, at 450 eV, with the datasets Au, about 11 Å of vacuum and no dipole correction. The structure is r²SCAN's, and in PBEsol and RPBE it's scaled evenly to that method's own bulk volume, without being relaxed again. PBEsol+SOC adds spin–orbit coupling to PBEsol's converged potential, without further self-consistency. The self-consistent run, which gives the work function, has a Gaussian smearing of 0.06 eV, and k-points that span 60 Å or more. In its fixed potential we took the bands and their slopes at 27 k-points in r²SCAN, on a mesh that is 3 times as fine near the Fermi level. Our own script then continued each level linearly across its cell of that mesh, found the chemical potential at 300 K, and averaged the number of open channels over the electrons' energies. The bulk's values are calculated likewise, along the same direction. The nominal diameter and cross-section are those of a cylinder that holds the conductor's atoms at the bulk's mean volume for an atom. The excess energy is at 0 K, over as much of the bulk crystal as its atoms make. 1 fΩ m² is 10⁻¹⁵ Ω m², and one quantum is 77.5 µS.", "structure_found_by": "Of the round cuts of about this diameter through the crystal, we took the one that breaks the fewest bonds for its girth, by a count of bonds and not by DFT. It keeps r²SCAN's bulk lattice along its axis, in the shortest repeat. PBEsol relaxed all its atoms, both as cut and from a shaken start with no symmetry. The shaken one ended no lower, to within 9 meV, so r²SCAN then relaxed the other. Longer repeats and other packings weren't searched, so it needn't be the lowest form, and a real wire might reconstruct or break up. r²SCAN's relaxation has 0.1 eV of smearing, and k-points that span 40 Å or more. With those it also tried a start with parallel moments and one with mixed signs. No moment of 0.1 μB stayed that lowers the cell by 3 meV, so the final runs start with no spin.", "tests": "Our sums gave free electrons' exact conductance within 1% in one, two and three dimensions, but they can miscount at a node or a small gap, usually upwards, unless the mesh there is very fine. Several metals' bulk conductances are within about 1% of those that a second code, our DFT code, gave by another method, and CoSi's and CuAl2's within 3%. A finer mesh moved most tested bulks' by at most about 1%. In six wires, of Cu, Ru, Mo, NiAl, CoSi and NbAs, a cutoff of 600 eV, 5 Å more vacuum or denser k-points in the self-consistent run moved r²SCAN's conductance by at most 1.3%, its excess energy by 0.2% and its work function by 0.09 eV (2%). Two other settings matter more. ", "lab_check": "The conductance hasn't been checked against measurements. The work functions missed our check, on 24 clean faces of ten elements, in films of 1.5 nm or more, against Derry, Kern and Worth's recommended values (as arXiv:1902.07811 quotes them). On average r²SCAN's were 0.28 eV (5.9%) off, PBEsol's 0.20 eV (4.2%) and RPBE's 0.41 eV (8.7%), mostly too low, where our mark was 5%. Their changes between faces were 38 to 43% off, against a mark of 35%, though about 89% had the right sign.", "results": {"r²SCAN": {"ballistic_conductance_along": {"[111]": {"in_quanta_of_2e2_over_h": 7.85, "per_area_of_the_cross_section_per_fOhm_m2": 0.798, "the_bulk's_per_fOhm_m2": 0.844, "over_the_bulk's": 0.945, "quanta_with_the_chemical_potential_shifted_by_eV": {"-0.2": 3.85, "-0.1": 6.99, "+0.1": 6.69, "+0.2": 6.0}, "conductivity_over_the_bulk's_if_all_states_had_one_lifetime": 0.57}}, "density_of_states_at_the_chemical_potential_per_eV_and_atom_of_the_conductor": 0.389, "the_bulk's_density_of_states": 0.27, "work_function_eV": 4.82, "excess_energy_eV_per_atom": 0.508, "excess_energy_per_nominal_surface_J_m2": 1.14}, "PBEsol": {"lengths_scaled_by": 0.9891, "ballistic_conductance_along": {"[111]": {"in_quanta_of_2e2_over_h": 7.87, "per_area_of_the_cross_section_per_fOhm_m2": 0.818, "the_bulk's_per_fOhm_m2": 0.856, "over_the_bulk's": 0.956, "quanta_with_the_chemical_potential_shifted_by_eV": {"-0.2": 3.52, "-0.1": 6.96, "+0.1": 6.74, "+0.2": 6.01}, "conductivity_over_the_bulk's_if_all_states_had_one_lifetime": 0.586}}, "density_of_states_at_the_chemical_potential_per_eV_and_atom_of_the_conductor": 0.415, "the_bulk's_density_of_states": 0.284, "work_function_eV": 4.93, "excess_energy_eV_per_atom": 0.567, "excess_energy_per_nominal_surface_J_m2": 1.3}, "RPBE": {"lengths_scaled_by": 1.0173, "ballistic_conductance_along": {"[111]": {"in_quanta_of_2e2_over_h": 7.56, "per_area_of_the_cross_section_per_fOhm_m2": 0.742, "the_bulk's_per_fOhm_m2": 0.818, "over_the_bulk's": 0.908, "quanta_with_the_chemical_potential_shifted_by_eV": {"-0.2": 3.79, "-0.1": 6.69, "+0.1": 6.32, "+0.2": 5.99}, "conductivity_over_the_bulk's_if_all_states_had_one_lifetime": 0.536}}, "density_of_states_at_the_chemical_potential_per_eV_and_atom_of_the_conductor": 0.442, "the_bulk's_density_of_states": 0.295, "work_function_eV": 4.69, "excess_energy_eV_per_atom": 0.324, "excess_energy_per_nominal_surface_J_m2": 0.7}, "PBEsol+SOC": {"lengths_scaled_by": 0.9891, "ballistic_conductance_along": {"[111]": {"in_quanta_of_2e2_over_h": 7.21, "per_area_of_the_cross_section_per_fOhm_m2": 0.749, "the_bulk's_per_fOhm_m2": 0.855, "over_the_bulk's": 0.877, "quanta_with_the_chemical_potential_shifted_by_eV": {"-0.2": 3.26, "-0.1": 5.57, "+0.1": 6.02, "+0.2": 5.3}, "conductivity_over_the_bulk's_if_all_states_had_one_lifetime": 0.473}}, "density_of_states_at_the_chemical_potential_per_eV_and_atom_of_the_conductor": 0.462, "the_bulk's_density_of_states": 0.3}}, "agreement_on_the_conductance_per_area": {"[111]": {"range_across_methods_as_percent_of_their_mean": 10, "it_is": "below the bulk's in every method"}}, "inside_the_wire": {"about": "In r²SCAN. The shares of the conductance along [111] weigh each state by its projections on the atoms' spheres, which favour d orbitals.", "a_bond_joins_atoms_of_the_ideal_cut_within_A": 3.5, "percent_of_the_bulk's_bonds_lost": 29, "mean_change_in_a_bond's_length_percent": -1.2, "widest_distance_across_between_nuclei_A": 8.4, "percent_of_atoms_that_lost_a_bond": 77, "percent_of_the_conductance_on_those": 76}, "structure_in_r²SCAN": {"repeat_A": [[7.1486, 0.0, 0.0]], "currents'_directions": {"[111]": [1.0, 0.0, 0.0]}, "atoms_A": [["Au", 0.0, 4.975, 8.617], ["Au", 2.307, 6.565, 8.617], ["Au", 2.307, 4.18, 7.24], ["Au", 4.842, 3.385, 8.617], ["Au", 4.842, 5.77, 9.994], ["Au", 4.842, 5.77, 7.24], ["Au", 2.307, 4.18, 9.994], ["Au", 0.0, 7.616, 10.142], ["Au", 0.0, 2.334, 7.092], ["Au", 0.0, 7.616, 7.092], ["Au", 0.0, 4.975, 5.567], ["Au", 0.0, 4.975, 11.667], ["Au", 0.0, 2.334, 10.142], ["Au", 4.929, 8.492, 8.617], ["Au", 4.929, 3.217, 5.571], ["Au", 2.219, 6.733, 11.663], ["Au", 2.219, 1.458, 8.617], ["Au", 2.219, 6.733, 5.571], ["Au", 4.929, 3.217, 11.663], ["Au", 2.439, 1.796, 5.883], ["Au", 4.71, 8.154, 11.351], ["Au", 4.71, 1.018, 7.231], ["Au", 2.439, 8.932, 7.231], ["Au", 2.439, 8.932, 10.003], ["Au", 4.71, 1.018, 10.003], ["Au", 2.439, 4.197, 4.497], ["Au", 4.71, 5.753, 12.737], ["Au", 2.439, 1.796, 11.351], ["Au", 4.71, 8.154, 5.883], ["Au", 4.71, 5.753, 4.497], ["Au", 2.439, 4.197, 12.737]]}, "run_times": ["r²SCAN relaxation of a bulk crystal, in VASP, 2 runs (1 atoms): 11 to 29 s each on 16 vCPUs (AMD EPYC, Intel Xeon).", "r²SCAN bands of a bulk crystal, in VASP (1 atoms): 140 s on 16 vCPUs (AMD EPYC).", "PBEsol relaxation of a bulk crystal, in VASP, 2 runs (1 atoms): 5 to 12 s each on 16 vCPUs (AMD EPYC).", "PBEsol bands of a bulk crystal, in VASP (1 atoms): 50 s on 16 vCPUs (AMD EPYC).", "RPBE relaxation of a bulk crystal, in VASP, 2 runs (1 atoms): 8 to 11 s each on 16 vCPUs (AMD EPYC).", "RPBE bands of a bulk crystal, in VASP (1 atoms): 76 s on 16 vCPUs (Intel Xeon).", "PBEsol bands with spin–orbit coupling of a bulk crystal, in VASP (1 atoms): 169 s on 16 vCPUs (Intel Xeon).", "PBEsol relaxation of a wire, in VASP, 2 runs (31 atoms): 762 to 811 s each on 32 vCPUs (AMD EPYC).", "r²SCAN relaxation of a wire, in VASP (31 atoms): 596 s on 32 vCPUs (AMD EPYC).", "r²SCAN single point of a wire, in VASP, 2 runs (31 atoms): 991 to 1,288 s each on 32 vCPUs (Intel Xeon).", "r²SCAN bands of a wire, in VASP (31 atoms): 3,142 s on 32 vCPUs (Intel Xeon).", "r²SCAN single point of a bulk crystal, in VASP (1 atoms): 44 s on 16 vCPUs (Intel Xeon).", "PBEsol bands of a wire, in VASP (31 atoms): 1,676 s on 32 vCPUs (Intel Xeon).", "PBEsol single point of a bulk crystal, in VASP (1 atoms): 17 s on 16 vCPUs (Intel Xeon).", "RPBE bands of a wire, in VASP (31 atoms): 2,192 s on 32 vCPUs (Intel Xeon).", "RPBE single point of a bulk crystal, in VASP (1 atoms): 19 s on 16 vCPUs (Intel Xeon).", "PBEsol bands with spin–orbit coupling of a wire, in VASP (31 atoms): 6,138 s on 32 vCPUs (Intel Xeon)."]}